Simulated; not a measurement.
{"material": "amorphous Nd₂O₃ on InP", "family": "amorphous insulators on silicon, germanium and other cubic channels", "design": {"channel": "InP", "host": "Nd", "guest": null, "share": 0.4, "nitrogen": 0}, "what": "band alignment of amorphous Nd₂O₃ and InP(001), as the mean of 10 stacks", "method": "A stack is periodic, with two abrupt interfaces on InP(001), and has no native oxide, interlayer, hydrogen or fixed charge. Both of the channel's faces end in In. The insulator has just enough extra anions to take the electrons of the faces' cut bonds. The insulator was melted and quenched between the faces by the learned potential PET-MAD, with every mass set to 25 u, under restraints that keep the channel whole, its back bonds free of anions, the anions apart and the film unpolarised. Then r²SCAN relaxed it for up to about eight steps at one k-point, with the channel's inner planes held, and lined up the two sides by the potentials at their atoms. The insulator's edges are medians over 6 cells of the glass alone, which PET-MAD quenched and r²SCAN relaxed. They are from PBE0 with 1/ε∞ of exact exchange, in one snapshot of PET-MAD's zero-point and 300 K vibrations. The channel's edges are HSE06's at r²SCAN's lattice, with the valence edge raised as spin–orbit coupling raises r²SCAN's. The code is our DFT code, but for the channel's lattice and spin–orbit shift and the glass's ε∞, which are VASP's. The optical permittivity is from r²SCAN in VASP.", "check_against_measurements": {"summary": "This method failed its check, against internal photoemission from one group on 12 channels and photoemission from seven groups on silicon. Between channels, a change in the insulator's conduction edge over the channel's valence edge was 0.68 eV off (root mean square), where 0.5 was allowed and predicting no change gives 0.70. A change of insulator was 0.69 eV off for electrons, against 0.64, and 0.87 for holes, against 0.92. Without silica, both were about twice as far off as predicting no change. Against internal photoemission, the conduction edges of insulators other than silica lay 0.5 eV too low on silicon, on average, and 0.5 eV too high on germanium. Barriers for holes were 0.7 eV too high on average, and Al₂O₃'s and HfO₂'s on silicon 0.9 to 2.3 eV too high. Nine of the alloy channels weren't compared, SiGe among them. The channel's gap, which the barrier for electrons subtracts, is unchecked, as are the density, the permittivity and the bonds.", "properties": {}}, "known_limit": "Where our DFT code holds a lanthanide's 4f shell in the core, it uses pslibrary's PAW files with an added f projector. That projector was set by agreement with VASP, so a repeat in VASP isn't wholly independent.", "caveats": ["The potential feels no long-range field, and it sets where the ions near the interface end up, and so the interface's dipole. Melting eight pairs again in r²SCAN moved their mean barriers by up to 0.7 eV, and the standard errors leave that out.", "A stack has a gap if r²SCAN gives it over 0.3 eV at its one k-point. The others are averaged in, and the mean is unsound if they are the majority.", "The learned potential treated Nd as La. DFT has Nd with its 4f shell in the core, so the edges leave out any 4f levels.", "By our own rule, a cell is partly crystallised if its cations' strongest Bragg peak is over half a perfect crystal's. Glassy ones have 0.15 to 0.4 of it, and some lie between.", "The hybrid's gaps of these glasses can miss those of real films by about 2 eV either way. Silica's is 9.9 eV against a measured 8.9 (Afanas'ev and Stesmans, 2000)."], "percent_of_stacks_with_a_gap": 100.0, "channel_gap_ev": 1.329, "values": {"electron_barrier_ev": 2.23, "hole_barrier_ev": 1.393, "insulator_gap_ev": 4.952, "density_g_cm3": 6.466, "optical_permittivity": 4.085}, "standard_errors_of_sampling": {"electron_barrier_ev": 0.085, "hole_barrier_ev": 0.072, "insulator_gap_ev": 0.073, "density_g_cm3": 0.069, "optical_permittivity": 0.032}, "standard_deviation_between_stacks_ev": 0.196, "with_the_glass_edges_from": {"r2scan": {"electron_barrier_ev": 1.753, "hole_barrier_ev": 0.478}, "hse06": {"electron_barrier_ev": 2.043, "hole_barrier_ev": 1.129}, "dielectric_dependent_pbe0_at_rest": {"electron_barrier_ev": 2.366, "hole_barrier_ev": 1.492}}, "partly_crystallised_but_counted_with_the_rest": {"stacks": "0 of 10", "cells_of_the_glass": "1 of 6"}, "definitions": "The barrier for holes is the channel's valence edge less the insulator's, and that for electrons is the insulator's conduction edge less the channel's. By our own rule, the glass's valence edge passes over one filled level for every 20 anions, which in oxides usually puts it 0.2 to 0.7 eV under the highest, and with nitrogen can put it further. Its conduction edge passes over up to as many empty levels that are spread over fewer than ten atoms.", "run_times": ["r²SCAN and HSE06 on the channel's crystal in our DFT code (8 atoms): 28 s on 16 vCPUs (AMD EPYC).", "melt, quench and vibrations of the glass with PET-MAD, 6 runs (95 atoms): 1,860 to 2,078 s each on 4 vCPUs (AMD EPYC).", "r²SCAN relaxation of the glass in our DFT code, 6 runs (95 atoms): 143 to 691 s each on 16 vCPUs (AMD EPYC, Intel Xeon).", "levels of the glass in our DFT code, once with HSE06 and twice with dielectric-dependent PBE0, 6 runs (95 atoms): 255 to 420 s each on 16 vCPUs (AMD EPYC, Intel Xeon).", "melt and quench of the insulator on the channel with PET-MAD, 10 runs (230 atoms): 624 to 1,561 s each on 16 vCPUs (AMD EPYC, Intel Xeon).", "r²SCAN relaxation of the stack in our DFT code, 10 runs (230 atoms): 299 to 681 s each on 16 vCPUs (AMD EPYC, Intel Xeon)."]}